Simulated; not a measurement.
{"material": "amorphous SiO₂/largely crystalline HfO₂ with an oxide layer of 75% Nb and 25% Lu", "family": "dipole layers between amorphous silica and largely crystalline hafnia", "design": {"dopant": "Lu", "codopant": "Nb", "share": 75}, "added_cations_1e14_per_cm2": {"Lu": 1.81, "Nb": 5.44}, "method": "Learned potentials made this structure. NEP89 quenched the two films, and PET-MAD relaxed them, and then, with every mass set to 25 u, melted the middle of the stack at 5000 K, held it at 3200 K for 4.5 ps, cooled it to 1400 K in 9 ps and then to 100 K, and relaxed it. r²SCAN at 500 eV (PAW, Γ point, dipole correction) then relaxed it for up to 12 steps, towards 0.12 eV/Å. Atoms tagged 0 stayed where the potentials put them, and those tagged 2 moved as one body. The undoped stacks' and crystalline oxides' values were calculated beforehand in the DFT code, with the same PAW files. A threshold shift is the vacuum step of a blank, which is the same stack with a layer of HfO₂, less this stack's.", "check_against_measurements": "This method missed its check: for six elements, differences between mean shifts were 0.32 V off, where 0.25 was allowed and predicting no change gives 0.44. That supports a large change's direction, and not its size. The other quantities are unchecked. No measured shift was compared for Lu. No measured shift was compared for Nb.", "limits": "There is no silicon channel, gate metal or fixed charge, and the layer was put at the interface by hand. The potentials have no explicit long-range electrostatics. PET-MAD's energies favour large dipoles more than r²SCAN's do, so it probably exaggerates differences between layers. The slab's free faces can set its gap. The melt's height is fixed by an assumed volume for each oxide, which the added thickness mostly repeats.", "note": "This is one small glass. Its step scatters from glass to glass by 0.6 to 1.2 V, depending on the layer, so only the mean of many is a prediction. A state's shares are as the DFT code divides it among the atoms, and another division would give other shares.", "zero_of_the_shifts": "The blank only adds HfO₂ to HfO₂, which should shift nothing, yet its vacuum step lies 0.26 ± 0.05 V from that of the stack with no layer, for an unknown cause. So the zero of these shifts is unsure by about that much, and those from the blank were mostly more negative than the measured ones. This layer's mean shift is negative from the blank and positive from the stack with no layer, so the calculation doesn't show which way it moves a threshold.", "threshold_shift_of_all_cells_V": {"mean": -0.07, "standard_error": 0.066, "cells": 128, "mean_from_the_stack_with_no_layer": 0.194}, "r2SCAN": {"vacuum_step_hafnia_less_silica_eV": -1.629, "slab_gap_eV": 3.214, "highest_filled_state_shares": {"O": 0.94, "Si": 0.0, "Hf": 0.02, "Nb": 0.03, "Lu": 0.01}, "lowest_empty_state_shares": {"O": 0.33, "Si": 0.0, "Hf": 0.03, "Nb": 0.64, "Lu": 0.0}, "threshold_shift_V": -0.374, "largest_force_left_eV_per_angstrom": 0.106, "dopants": {"Lu": {"effective_coordination_number": 6.9, "oxygen_bond_angstrom": 2.296, "share_of_its_oxygens_on_Si": 0.17, "share_of_its_oxygens_on_Hf": 0.5}, "Nb": {"effective_coordination_number": 4.94, "oxygen_bond_angstrom": 1.937, "share_of_its_oxygens_on_Si": 0.27, "share_of_its_oxygens_on_Hf": 0.5}}, "Si_O_Si_bridges": 43, "oxygens_on_one_Si": 10, "O_O_bonds": 0}, "structure_from_the_learned_potentials": {"cell_angstrom": [10.5, 10.5, 30.0], "elements": "O O Si O Si Si Si O O O O Si O O O O O O O Si O Si O Si O Si Si O O Si O Si O O O O O Si O O Si O Si Si O O Si O O O O Si Si O O O Si O Si O O O O O O O O Si O Si Si O Hf O O Hf O Hf O O Hf O Hf O O O O O Hf Hf O O Hf O O O O Hf O O Hf O O O O O O O Hf Hf O O O O Hf O Hf O Hf Hf O O Hf Hf Hf O O Hf O O Hf O Hf O O O O Hf O Hf O O O O O Nb O O O O O O Lu O O O Nb O O O Nb O Nb O Nb Nb Lu O O O", "tags": "01110001101101101001010101101101101111000100010111111011000110001001110122111111122221211221121121211211112212212122222112221121222221112211212111111111111111111111111111", "positions_angstrom": [[1.367, 3.552, 9.132], [1.377, 5.417, 10.944], [7.07, 4.629, 9.591], [4.263, 6.24, 12.15], [2.68, 0.043, 7.336], [1.785, 3.06, 7.635], [7.221, 2.867, 6.02], [3.718, 1.798, 13.498], [8.082, 3.474, 10.204], [1.906, 1.447, 7.568], [6.156, 9.558, 11.485], [3.508, 7.636, 12.236], [5.672, 4.278, 8.723], [0.81, 9.836, 16.81], [9.48, 5.505, 17.024], [3.459, 10.0, 8.682], [5.827, 2.725, 15.302], [0.466, 3.497, 6.71], [2.461, 7.602, 8.662], [2.318, 2.569, 13.303], [6.526, 1.433, 5.619], [10.081, 0.369, 16.219], [8.234, 2.994, 7.372], [7.38, 10.211, 10.652], [9.153, 5.465, 6.642], [7.745, 7.371, 14.604], [8.296, 2.512, 11.525], [6.089, 9.77, 6.853], [7.305, 1.287, 11.084], [5.909, 9.198, 13.059], [8.081, 5.749, 8.961], [10.344, 9.138, 10.942], [1.9, 2.976, 11.775], [5.876, 3.805, 6.233], [1.17, 1.538, 13.735], [3.574, 8.384, 10.803], [6.283, 5.283, 10.85], [2.111, 4.026, 10.561], [10.291, 7.312, 7.956], [7.688, 7.738, 7.431], [4.943, 3.433, 7.544], [9.566, 1.674, 12.148], [8.811, 6.591, 7.763], [9.366, 3.856, 6.49], [3.839, 0.305, 6.189], [4.415, 8.541, 13.217], [5.399, 0.698, 6.585], [3.747, 4.236, 10.587], [10.202, 5.588, 12.955], [7.728, 5.722, 14.101], [1.987, 7.271, 12.726], [0.75, 6.443, 12.024], [9.021, 4.713, 13.626], [5.242, 8.067, 8.643], [7.156, 8.177, 13.347], [5.752, 6.495, 18.36], [3.756, 8.474, 9.214], [8.5, 3.417, 5.101], [6.584, 8.789, 8.02], [8.171, 3.65, 12.728], [10.363, 7.555, 11.278], [1.533, 9.385, 7.04], [3.312, 3.668, 7.333], [7.314, 9.8, 9.069], [5.355, 4.104, 12.918], [0.505, 9.265, 9.433], [5.182, 1.82, 7.776], [10.443, 0.698, 13.152], [6.796, 1.503, 18.975], [4.891, 4.896, 11.576], [1.046, 8.33, 8.219], [8.811, 9.606, 11.042], [8.355, 9.609, 23.365], [4.857, 0.544, 24.892], [2.284, 3.859, 14.333], [1.296, 0.063, 19.674], [1.378, 9.332, 21.261], [4.64, 5.088, 19.481], [8.335, 9.349, 21.184], [1.445, 4.377, 17.151], [10.092, 2.721, 20.755], [10.102, 5.477, 23.083], [1.35, 4.358, 23.369], [3.105, 0.221, 23.08], [3.103, 5.468, 23.074], [2.438, 8.938, 18.966], [10.105, 0.226, 23.072], [6.804, 4.655, 16.425], [4.547, 0.946, 15.086], [6.604, 6.944, 24.465], [1.352, 0.543, 24.893], [0.106, 1.877, 16.477], [5.063, 0.258, 19.058], [1.35, 2.985, 24.843], [1.905, 7.418, 16.544], [10.344, 6.597, 19.13], [4.849, 2.986, 24.847], [1.345, 5.256, 19.618], [3.102, 2.942, 22.887], [8.086, 7.558, 17.924], [6.761, 2.74, 20.78], [8.352, 5.796, 24.899], [4.965, 6.755, 20.818], [1.136, 4.145, 21.279], [1.37, 6.794, 21.065], [10.216, 1.257, 19.235], [10.103, 8.199, 22.886], [6.603, 8.198, 22.882], [6.56, 8.067, 20.837], [10.104, 6.947, 24.471], [4.854, 5.795, 24.888], [3.048, 6.354, 19.201], [10.105, 2.95, 22.885], [8.169, 6.839, 20.633], [3.104, 6.941, 24.462], [3.104, 8.194, 22.878], [10.105, 1.693, 24.467], [6.605, 0.225, 23.075], [6.605, 1.691, 24.47], [3.224, 2.429, 20.838], [6.568, 4.059, 19.174], [8.355, 0.543, 24.893], [1.354, 9.608, 23.364], [3.104, 1.691, 24.471], [10.042, 7.858, 20.767], [4.892, 4.016, 21.226], [8.353, 8.238, 24.838], [3.101, 7.863, 20.678], [4.853, 8.236, 24.836], [8.356, 2.985, 24.841], [4.853, 4.353, 23.368], [6.605, 5.472, 23.077], [8.354, 4.36, 23.371], [1.39, 1.562, 21.083], [6.693, 9.333, 19.117], [4.648, 9.066, 17.666], [1.356, 8.237, 24.837], [4.855, 9.607, 23.364], [3.339, 9.894, 15.518], [8.529, 0.11, 19.309], [1.356, 5.796, 24.894], [10.111, 9.209, 19.275], [6.599, 2.946, 22.89], [10.178, 3.958, 19.091], [3.118, 0.944, 19.233], [2.621, 8.985, 16.962], [5.047, 1.503, 20.765], [4.597, 3.889, 17.598], [3.087, 2.147, 16.179], [9.604, 3.916, 14.898], [6.473, 7.461, 15.667], [8.392, 4.056, 21.181], [10.093, 7.681, 17.108], [8.835, 10.429, 17.184], [4.353, 5.194, 15.331], [9.143, 7.738, 15.218], [6.315, 2.934, 17.377], [8.31, 2.96, 17.378], [2.957, 3.85, 19.511], [8.383, 1.5, 20.907], [6.327, 7.942, 17.49], [4.762, 9.318, 20.987], [9.95, 3.7, 16.781], [9.782, 0.174, 14.584], [2.959, 3.909, 16.156], [5.937, 4.541, 14.746], [8.43, 5.42, 18.999], [0.507, 10.004, 12.167], [5.932, 10.42, 14.101], [5.32, 1.182, 17.141]]}, "structure_after_r2SCAN": {"cell_angstrom": [10.5, 10.5, 30.0], "elements": "O O Si O Si Si Si O O O O Si O O O O O O O Si O Si O Si O Si Si O O Si O Si O O O O O Si O O Si O Si Si O O Si O O O O Si Si O O O Si O Si O O O O O O O O Si O Si Si O Hf O O Hf O Hf O O Hf O Hf O O O O O Hf Hf O O Hf O O O O Hf O O Hf O O O O O O O Hf Hf O O O O Hf O Hf O Hf Hf O O Hf Hf Hf O O Hf O O Hf O Hf O O O O Hf O Hf O O O O O Nb O O O O O O Lu O O O Nb O O O Nb O Nb O Nb Nb Lu O O O", "tags": "01110001101101101001010101101101101111000100010111111011000110001001110122111111122221211221121121211211112212212122222112221121222221112211212111111111111111111111111111", "positions_angstrom": [[1.367, 3.552, 9.132], [1.4, 5.421, 10.899], [7.067, 4.623, 9.567], [4.203, 6.189, 12.071], [2.68, 0.043, 7.336], [1.785, 3.06, 7.635], [7.221, 2.867, 6.02], [3.637, 1.704, 13.25], [8.067, 3.418, 10.066], [1.906, 1.447, 7.568], [6.06, 9.55, 11.401], [3.442, 7.576, 12.193], [5.672, 4.278, 8.723], [0.592, 9.658, 16.555], [9.259, 5.279, 16.601], [3.459, 10.0, 8.682], [5.658, 2.687, 15.119], [0.466, 3.497, 6.71], [2.461, 7.602, 8.662], [2.245, 2.502, 13.15], [6.526, 1.433, 5.619], [9.864, 0.184, 15.956], [8.234, 2.994, 7.372], [7.343, 10.175, 10.642], [9.153, 5.465, 6.642], [7.642, 7.216, 14.35], [8.282, 2.455, 11.374], [6.089, 9.77, 6.853], [7.254, 1.249, 11.033], [5.838, 9.11, 12.951], [8.081, 5.749, 8.961], [10.302, 9.099, 10.904], [1.798, 2.918, 11.65], [5.876, 3.805, 6.233], [1.086, 1.507, 13.644], [3.532, 8.375, 10.793], [6.29, 5.256, 10.841], [2.106, 4.018, 10.525], [10.291, 7.312, 7.956], [7.688, 7.738, 7.431], [4.943, 3.433, 7.544], [9.591, 1.643, 11.923], [8.811, 6.591, 7.763], [9.366, 3.856, 6.49], [3.839, 0.305, 6.189], [4.359, 8.458, 13.181], [5.399, 0.698, 6.585], [3.74, 4.175, 10.548], [10.148, 5.524, 12.847], [7.696, 5.572, 13.954], [1.926, 7.235, 12.703], [0.711, 6.408, 11.968], [8.982, 4.589, 13.455], [5.242, 8.067, 8.643], [7.056, 8.032, 13.106], [5.705, 6.34, 18.358], [3.756, 8.474, 9.214], [8.5, 3.417, 5.101], [6.584, 8.789, 8.02], [8.113, 3.572, 12.552], [10.322, 7.512, 11.216], [1.533, 9.385, 7.04], [3.312, 3.668, 7.333], [7.314, 9.8, 9.069], [5.315, 4.057, 12.863], [0.505, 9.265, 9.433], [5.182, 1.82, 7.776], [10.397, 0.672, 12.984], [6.571, 1.206, 18.649], [4.875, 4.856, 11.526], [1.046, 8.33, 8.219], [8.762, 9.549, 11.064], [8.056, 9.27, 22.958], [4.558, 0.206, 24.485], [2.274, 3.83, 14.116], [1.014, -0.239, 19.252], [1.088, 9.017, 20.843], [4.383, 4.813, 19.183], [8.033, 9.005, 20.777], [1.234, 4.223, 16.911], [9.803, 2.42, 20.366], [9.803, 5.138, 22.676], [1.051, 4.019, 22.962], [2.806, -0.118, 22.673], [2.804, 5.129, 22.667], [2.186, 8.642, 18.559], [9.806, -0.113, 22.665], [6.648, 4.601, 16.383], [4.395, 0.835, 14.851], [6.305, 6.605, 24.058], [1.053, 0.204, 24.486], [-0.071, 1.666, 16.282], [4.789, -0.028, 18.73], [1.051, 2.646, 24.436], [1.678, 7.242, 16.085], [10.06, 6.303, 18.73], [4.55, 2.648, 24.44], [1.065, 4.959, 19.207], [2.803, 2.604, 22.48], [7.882, 7.374, 17.486], [6.513, 2.411, 20.432], [8.052, 5.458, 24.492], [4.594, 6.427, 20.598], [0.841, 3.821, 20.859], [1.078, 6.473, 20.66], [9.921, 0.96, 18.876], [9.804, 7.861, 22.479], [6.304, 7.859, 22.475], [6.239, 7.677, 20.406], [9.805, 6.608, 24.064], [4.554, 5.456, 24.481], [2.8, 6.063, 18.805], [9.806, 2.611, 22.478], [7.887, 6.518, 20.212], [2.805, 6.603, 24.054], [2.804, 7.855, 22.471], [9.806, 1.354, 24.06], [6.306, -0.114, 22.668], [6.305, 1.352, 24.063], [2.926, 2.116, 20.433], [6.319, 3.758, 18.865], [8.056, 0.204, 24.486], [1.054, 9.269, 22.957], [2.805, 1.352, 24.064], [9.74, 7.533, 20.368], [4.61, 3.677, 20.851], [8.054, 7.9, 24.431], [2.791, 7.557, 20.286], [4.554, 7.897, 24.429], [8.056, 2.646, 24.433], [4.554, 4.014, 22.961], [6.305, 5.134, 22.67], [8.055, 4.021, 22.963], [1.11, 1.239, 20.676], [6.427, 9.054, 18.709], [4.411, 8.738, 17.241], [1.057, 7.898, 24.43], [4.556, 9.268, 22.957], [3.09, 9.835, 15.204], [8.25, -0.198, 18.966], [1.057, 5.457, 24.487], [9.836, 8.892, 18.874], [6.3, 2.607, 22.482], [9.858, 3.676, 18.677], [2.842, 0.648, 18.827], [2.421, 8.782, 16.565], [4.761, 1.191, 20.387], [4.394, 3.724, 17.309], [2.889, 2.04, 15.904], [9.611, 3.672, 14.615], [6.293, 7.16, 15.335], [8.113, 3.71, 20.826], [9.947, 7.509, 16.816], [8.587, 10.214, 16.846], [4.201, 5.198, 15.204], [9.011, 7.683, 14.944], [6.172, 2.673, 17.114], [8.057, 2.675, 16.941], [2.693, 3.569, 19.146], [8.121, 1.16, 20.578], [6.098, 7.683, 17.166], [4.478, 9.003, 20.512], [9.827, 3.49, 16.518], [9.62, 0.095, 14.322], [2.835, 3.801, 15.975], [5.808, 4.569, 14.679], [8.04, 5.228, 18.443], [0.528, 9.972, 12.065], [5.89, 10.295, 14.033], [5.078, 0.968, 16.852]]}, "run_times": ["melt and quench of 2 cells with the learned potential PET-MAD, 64 runs (170 atoms): 2,197 to 5,024 s each on 4 vCPUs (AMD EPYC, Intel Xeon).", "r²SCAN relaxation, 128 runs (170 atoms): 110 to 1,292 s each on 16 vCPUs (AMD EPYC, Intel Xeon).", "HSE06 single point, 4 runs (170 atoms): 473 to 808 s each on 16 vCPUs (AMD EPYC, Intel Xeon)."]}